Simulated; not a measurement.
{"formula": "MoMn2B4", "space_group": "Immm", "property": "surface energy and work function", "of": {"face": "(0 0 1)", "termination": "Mn, with B at 0.53 Å beneath it as cut"}, "method": {"name": "r²SCAN on a slab", "program": "dft", "known_error": "In our r²SCAN tests on four faces of Fe and Ni, work functions were 0.25 to 1.0 eV too low, and Fe's mean surface energy matched measurement; other magnets' are untested."}, "notes": ["The slab was started in the crystal's magnetic order, and no other was tried at the face.", "The surface stress is rough: in our test on one face of a metal, it went from 0.8 to 1.9 N/m with the mesh and the thickness.", "The moments are sizes, for each element's outermost atoms, however deep those lie. Each is within a sphere whose radius is about 0.4 of its atom's shortest bond, so a change in that bond at the face changes the value by that alone.", "The cut breaks 43.1 Mn–Mn (2.70 Å) and 21.6 Mn–B (2.16 Å) bonds per nm², for the two new faces together.", "The slab is bare and stoichiometric. A learned potential (PET-OMat) chose its cut and starting positions, from which r²SCAN relaxed it. A reconstruction may have been missed, and no other thickness was tried.", "The remaining notes are on the crystal's structure and ground state.", "r²SCAN can give a metal moments that are too large, or that the real one lacks, and can choose the wrong order."], "structure": {"cell": {"a": 3.006, "b": 3.084, "c": 12.892}, "sites": [["Mo", "2a", 0, 0, 0], ["Mn", "4j", 0.5, 0, 0.1867], ["B", "4i", 0, 0, 0.4288], ["B", "4j", 0.5, 0, 0.3542]], "relaxed_in": "r²SCAN", "starting_structure": "a calculated one from the Materials Project", "slab": {"atoms": 14, "thickness_A": 12.9, "surface_cell": {"a": 3.01, "b": 3.08, "gamma": 90.0}}}, "values": {"surface_energy_J_per_m2": 2.29, "work_function_eV": 3.51, "tensile_surface_stress_averaged_over_directions_N_per_m": 0.4, "outer_atoms_move_out_from_slab_middle_A": {"Mn": 0.05}, "moment_within_spheres_of_topmost_atoms_μB": {"Mn": 3.2}, "their_moment_within_spheres_in_the_crystal_μB": {"Mn": 2.21}}, "ground_state": {"method": "r²SCAN", "program": "dft", "energy_above_hull_meV_per_atom": 12, "magnetic_order": "ferromagnetic"}, "run_times": {"this_property": ["The learned potential PET-OMat, first guess at the structure, which DFT may not use (7 atoms): 10 s on 4 vCPUs (Intel Xeon).", "The learned potential PET-OMat, screening and relaxations of candidate slabs, 3 runs (at most 96 atoms): from 41 s (1 face) to 2.1 min (14 faces) on 16 vCPUs, summing to 3.5 min.", "r²SCAN relaxation in a fixed cell (35 atoms, 54 k-points, spin-polarised, cell with vacuum, 6 steps): 5 s on one H100 GPU.", "r²SCAN relaxation in a fixed cell, 3 runs (spin-polarised, cell with vacuum): from 13 s (14 atoms, 144 k-points, 5 steps) to 2.3 min (28 atoms, 72 k-points, 6 steps) on 16 vCPUs (AMD EPYC), summing to 4.2 min.", "r²SCAN single point, 6 runs (spin-polarised): from 24 s (7 atoms, 3,564 k-points) to 2.0 min (56 atoms, 90 k-points, cell with vacuum) on 16 vCPUs (AMD EPYC), summing to 7.1 min.", "r²SCAN single point, 2 runs (spin-polarised): 2.2 min (14 atoms, 324 k-points, cell with vacuum) and 3.5 min (7 atoms, 3,328 k-points) on 4 vCPUs (Intel Xeon).", "Together these used 4.3 vCPU-hours and 5 s of an H100.", "These runs were for 4 cuts of its faces together."]}}